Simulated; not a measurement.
{"formula": "RbMnF3", "space_group": "Pm-3m", "property": "relaxed structure and formation energy", "method": {"name": "r²SCAN+U (U = 1.7 eV on Mn)", "program": "dft", "known_error": "On oxides and halides with a U in our tests, it missed measured formation enthalpies by 0.03 eV per atom and volumes by 1% on average. Its competing phases and elements may have used one too. Put on one zero, their energies agreed within 0.13 meV per atom in nine of ten, but about one magnetic run in fifty ended in another state."}, "notes": ["A learned potential took the relaxation's first steps, and DFT finished it. No distortion of lower symmetry was looked for, except any that an order of spins or orbitals brings, so the crystal may be unstable against one.", "The hull is built from a list of measured and predicted phases of these elements, in the same method. Most of those were relaxed by a learned potential and then loosely by DFT, which in a few left the potential's cell as it was.", "The energies of the metals with a U, and of O₂, F₂ and Cl₂, each have a shift that is fitted to measured formation enthalpies.", "In our tests on fluorides of Cr and Co, the method favoured the metal's higher valence by about 0.2 eV per metal atom, which bears on the energy above the hull.", "The formation energy is relative to bcc Rb, Mn's fitted energy and F₂'s fitted energy.", "The relaxed crystal is itself among the listed phases, one from the Materials Project.", "Its gap is called direct or indirect in the zone of the magnetic cell, which is twice as large as the crystal's primitive cell and folds its bands.", "In our tests on five chlorides and bromides, the gap in r²SCAN with a U was up to 1.5 eV too narrow. We have tested no fluoride, whose gap may be several eV too narrow.", "r²SCAN+U can choose the wrong magnetic order, or give one to a crystal that really has none."], "values": {"formation_energy_eV_per_atom": -3.043, "energy_above_hull_meV_per_atom": 0, "band_gap_eV": 4.45, "gap_is_direct": false, "least_direct_gap_eV": 4.53, "density_g_per_cm3": 4.29, "volume_Å3_per_atom": 15.29, "magnetic_order": "antiferromagnetic", "kind_of_order_is_decided_in_this_method": true, "net_moment_μB_per_formula_unit": 0.0, "dimensions_of_bonding": 3, "is_polar": false, "nearest_neighbours_Å": {"Mn–F": 2.12, "Rb–F": 3.0}, "neighbours": {"Rb": "12 F at 3.00 Å [RbF₁₂ cuboctahedron]", "Mn": "6 F at 2.12 Å [MnF₆ octahedron]", "F": "2 Mn at 2.12 Å (180° apart) and 4 Rb at 3.00 Å"}, "shortest_distances_of_other_pairs_Å": {"Rb–Mn": 3.68}, "lowest_mixture_of_other_formulas": [{"formula": "Rb4Mn3F10", "space_group": "I4/mmm", "share_of_atoms": 0.85, "formation_energy_eV_per_atom": -3.028, "structure_is_from": "Alexandria"}, {"formula": "MnF2", "space_group": "P4_2/mnm", "share_of_atoms": 0.15, "formation_energy_eV_per_atom": -2.953, "structure_is_from": "the Materials Project"}], "energy_above_that_mixture_meV_per_atom": -26}, "measured": ["The measured magnetic order is antiferromagnetic, in a G-type pattern, at low temperature (quoted by Windsor and Stevenson, Proceedings of the Physical Society, 1966).", "The measured Néel temperature is 83.5 K (quoted by arXiv:2110.13026, 2021).", "The measured Debye temperature is 386 K, from elastic constants near 0 K, on a single crystal (assessed by Jones, thesis, 1976).", "The measured melting point is 1259 K (quoted by Mousatov and Hartnoll, arXiv:1908.04792, 2019).", "The measured highest infrared-active phonon that isn't an LO mode is 379 cm⁻¹, at room temperature, by infrared reflectivity, on a single crystal (Dubrovin et al., arXiv:2110.13026, 2021).", "The measured static permittivity is 7.1, at room temperature, by far-infrared reflectivity, on a single crystal (arXiv:2110.13026, 2021).", "The measured electronic permittivity is 2.09, at room temperature, by infrared reflectivity, on a single crystal (arXiv:2110.13026, 2021).", "The measured refractive index is 1.483, on a powder (Swanson et al., NBS Monograph 25, Section 5, 1967).", "The measured elastic constants are C₁₁ = 117.4 GPa and C₄₄ = 31.9 GPa, at 300 K, by continuous-wave ultrasonic transmission (Melcher and Bolef, Physical Review, 1969). In a magnet, the spins and their domains can soften a measured modulus.", "A real order can be non-collinear, or repeat over a longer distance than any of the few arrangements that are calculated.", "Measured: density 4.298 g/cm³ (single crystal, 298 K, X-ray lattice constant).", "Measured: density 4.3 g/cm³ (298 K, X-ray density)."], "structure": {"cell": {"a": 4.244}, "sites": [["Rb", "1a", 0, 0, 0], ["Mn", "1b", 0.5, 0.5, 0.5], ["F", "3c", 0, 0.5, 0.5]], "relaxed_in": "r²SCAN+U (U = 1.7 eV on Mn)", "before_relaxation": {"source": "a calculated one from the Materials Project", "space_group": "Pm-3m", "cell": {"a": 4.232}, "sites": [["Rb", "1a", 0, 0, 0], ["Mn", "1b", 0.5, 0.5, 0.5], ["F", "3c", 0, 0.5, 0.5]]}}, "notes_on_the_results": {"notes": ["Through its 6 F, Mn shares corners with 6 Mn (Mn–F–Mn 180°). That count leaves out Rb.", "Learned potentials relaxed some other structures of this formula and put them higher, and DFT didn't calculate them. The nearest is in space group Pnna, and is estimated to lie about 110 meV per atom higher.", "Occupations of the d shells' natural orbitals, out of 1 for each spin, with U = 1.7 eV on Mn: Mn, majority 1.00 × 3, 0.99 × 2 and minority 0.07 × 2, 0.03 × 3."]}, "run_times": {"relaxation_and_ground_state": ["r²SCAN+U single point, 8 runs (spin-polarised): from 5 s (5 atoms, 108 k-points) to 8 s (10 atoms, 6×6×6 k-mesh) on 4 vCPUs (AMD EPYC), summing to 50 s.", "r²SCAN+U relaxation (5 atoms, 108 k-points, spin-polarised, 5 steps): 8 s on 4 vCPUs (AMD EPYC).", "r²SCAN+U single point with band energies, 2 runs (10 atoms, 6×6×6 k-mesh, spin-polarised): 10 s (bands at 12 k-points) and 13 s (bands at 32 k-points) on 4 vCPUs (AMD EPYC).", "Together these used 5.4 vCPU-minutes."]}}